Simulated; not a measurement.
{"formula": "Ba2PdAu", "space_group": "P2_1/m", "property": "orbital make-up of the electronic states", "method": {"name": "r²SCAN, with Löwdin's projections of the states", "program": "our DFT code", "known_error": "In our tests on 61 crystals, our DFT code and VASP agreed within 0.05 eV on a centre and 1 point on a share nine times in ten, but another choice of orbitals often changes a share by 10 to 60% of itself, and typically moves a centre by 0.1 eV, or by 0.3 for an early metal's d and 0.7 for a metal's p."}, "notes": ["Our DFT code projects the states on free atoms' orbitals, made orthogonal by Löwdin's method, and our own script averages over energy, so counts and shares are approximate.", "A shell's centre is the mean energy of the middle 80% of its filled states, over all its element's atoms, and its marks are the means around their 10% and 90% points. Its count includes its share of the bonds, so a formally empty shell has one too.", "Energies are from the Fermi level, and states are counted down to −12 eV, or −17 for Ba 5p. A shell may have gaps between its marks, so its centre is a mean and needn't be a level. Weight in a distant band can pull a mark far out, and the centre too.", "Densities of states are of both spins, and are converged to about 5%, except beside narrow peaks and in dips. Those at the Fermi level are averaged over about 0.1 eV, so beside a steep edge they take in its tail.", "The rest of the states lies in shells that aren't named, such as most elements' outer s, or in no orbital, as between the atoms. Most metals' empty p shells aren't projected on, so their neighbours' counts and shares take in part of that weight.", "The empty d shell of Ba is projected on for the shares, and not for the counts.", "The d shell of Ba is wide enough to take in part of the neighbours' states, so its weight at the Fermi level can be too high.", "These states are calculated without spin–orbit coupling, which would split Au 5d and Ba 5p."], "caution": "The crystal's structure or ground state is in some doubt; see the notes after the results.", "structure": {"cell": {"a": 6.463, "b": 4.766, "c": 8.946, "beta": 110.34}, "sites": [["Ba", "2e", 0.2253, 0.25, 0.4347], ["Ba", "2e", 0.2285, 0.25, 0.928], ["Pd", "2e", 0.6399, 0.25, 0.2852], ["Au", "2e", 0.6493, 0.25, 0.7876]], "relaxed_in": "r²SCAN", "starting_structure": "a calculated one from the Open Quantum Materials Database"}, "values": {"filled_shells": {"Ba 5p": {"electrons_per_atom": 6.0, "centre_eV": -14.23, "lower_mark_eV": -14.5, "upper_mark_eV": -14.0}, "Pd 4d": {"electrons_per_atom": 9.7, "centre_eV": -2.56, "lower_mark_eV": -3.3, "upper_mark_eV": -2.2}, "Au 5d": {"electrons_per_atom": 9.8, "centre_eV": -4.76, "lower_mark_eV": -4.9, "upper_mark_eV": -4.2}}, "states_at_the_fermi_level_per_eV_per_atom": 0.61, "mean_states_per_eV_per_atom_in_ranges_from_the_fermi_level": {"−1.5 to 0 eV": 0.32, "−0.3 to 0 eV": 0.44, "0 to 0.3 eV": 0.74, "0 to 1.5 eV": 0.96}, "shares_at_the_fermi_level_percent": {"Ba 5d": 62, "Pd 4d": 4, "Au 5d": 1, "the rest": 32}, "states_at_the_fermi_level_per_eV_per_atom_of_its_element": {"Ba 5d": 0.76, "Pd 4d": 0.097, "Au 5d": 0.036}}, "ground_state": {"method": "r²SCAN", "program": "our DFT code", "energy_above_hull_meV_per_atom": 0, "magnetic_order": "none"}, "notes_on_the_results": {"notes": ["Within 1.5 eV of the Fermi level the density of states, per eV and atom and averaged over about 0.1 eV, is highest (1.40) at +1.35 eV. Within 1.5 eV of the Fermi level it is lowest (0.041) at −0.95 eV.", "The remaining notes are on the crystal's structure and ground state.", "Learned potentials relaxed some other structures of this formula and put them higher, and DFT didn't calculate them, so one may still be lower."]}, "run_times": {"this_property": ["Our DFT code, r²SCAN single point with density of states, 2 runs (8 atoms, 240 k-points, 1,232-point k-mesh for the density of states): 43 to 52 s each on 16 vCPUs (AMD EPYC).", "Of these, the runs added for the analysis of the shells (methods run: r²SCAN) used 14 vCPU-minutes.", "Of these, the runs added for the analysis of the Fermi level (methods run: r²SCAN) used 11 vCPU-minutes.", "A calculation may also rest on runs that weren't added for it."]}}